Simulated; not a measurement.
{"formula": "LaGe5", "space_group": "Immm", "property": "shifts of the vibrations at Γ with pressure", "method": {"name": "harmonic modes at Γ, from force constants by perturbation theory in r²SCAN, in cells with 2% less and more volume, with the shape and atoms relaxed", "program": "The DFT code, with our own scripts for the modes and their slopes", "known_error": "In our only test on a metal, Sb, the slope was nearly twice the measured one, while in 14 insulators without moments, half of 62 measured slopes, all under 10 cm⁻¹ per GPa, were met within 0.4."}, "notes": ["A Grüneisen parameter is −d ln ν/d ln V, and a slope is that times the frequency over the bulk modulus, both at zero pressure and 0 K.", "In our tests, two codes' Grüneisen parameters differed by up to 0.15 for lines above 170 cm⁻¹, and mostly by up to 0.4 for those from 90 to 150, and none under 90 was compared. For a line near 90 cm⁻¹ that pressure softens fast, they were −5.9 and −4.4.", "In our tests on 20 non-magnetic metals in r²SCAN, 1.5 times the k-points along each axis changed the highest line's Grüneisen parameter by 3% or less in 18, and by 10 and 14% in the other two.", "The k-points can move a metal's low modes far: in our tests a denser mesh raised one by half in one metal, and made a large imaginary one real in another."], "caution": "Some of these results are doubtful; see the notes after them.", "values": {"highest_mode_slope_cm-1_per_GPa": 3.2, "highest_mode_gruneisen_parameter": 1.05, "least_gruneisen_parameter_of_modes_from_50_cm-1": 0.6, "modes": [{"frequency_cm-1": 74, "symmetry": "Au", "allowed_in": "neither Raman nor infrared", "gruneisen_parameter": 1.9, "slope_cm-1_per_GPa": 1.9, "kinetic_energy_and_motion": "Ge 100%"}, {"frequency_cm-1": 83, "symmetry": "B3u", "allowed_in": "infrared", "gruneisen_parameter": 3.7, "slope_cm-1_per_GPa": 4.2, "kinetic_energy_and_motion": "Ge 91%; stretches Ge–Ge"}, {"frequency_cm-1": 85, "symmetry": "B1u", "allowed_in": "infrared", "gruneisen_parameter": 2.0, "slope_cm-1_per_GPa": 2.3, "kinetic_energy_and_motion": "Ge 60%, La 40%"}, {"frequency_cm-1": 97, "symmetry": "B2u", "allowed_in": "infrared", "gruneisen_parameter": 1.2, "slope_cm-1_per_GPa": 1.6, "kinetic_energy_and_motion": "Ge 93%"}, {"frequency_cm-1": 110, "symmetry": "B3g", "allowed_in": "Raman", "gruneisen_parameter": 0.6, "slope_cm-1_per_GPa": 1.0, "kinetic_energy_and_motion": "Ge 100%"}, {"frequency_cm-1": 111, "symmetry": "B2u", "allowed_in": "infrared", "gruneisen_parameter": 2.2, "slope_cm-1_per_GPa": 3.4, "kinetic_energy_and_motion": "Ge 78%, La 22%"}, {"frequency_cm-1": 111, "symmetry": "B3u", "allowed_in": "infrared", "gruneisen_parameter": 2.4, "slope_cm-1_per_GPa": 3.6, "kinetic_energy_and_motion": "La 64%, Ge 36%"}, {"frequency_cm-1": 123, "symmetry": "B1u", "allowed_in": "infrared", "gruneisen_parameter": 2.5, "slope_cm-1_per_GPa": 4.2, "kinetic_energy_and_motion": "Ge 69%, La 31%"}, {"frequency_cm-1": 153, "symmetry": "Ag", "allowed_in": "Raman", "gruneisen_parameter": 1.7, "slope_cm-1_per_GPa": 3.5, "kinetic_energy_and_motion": "Ge 100%"}, {"frequency_cm-1": 154, "symmetry": "B3g", "allowed_in": "Raman", "gruneisen_parameter": 1.4, "slope_cm-1_per_GPa": 3.0, "kinetic_energy_and_motion": "Ge 100%; stretches Ge–Ge"}, {"frequency_cm-1": 168, "symmetry": "B2u", "allowed_in": "infrared", "gruneisen_parameter": 1.9, "slope_cm-1_per_GPa": 4.4, "kinetic_energy_and_motion": "Ge 56%, La 44%"}, {"frequency_cm-1": 174, "symmetry": "B2g", "allowed_in": "Raman", "gruneisen_parameter": 1.95, "slope_cm-1_per_GPa": 4.6, "kinetic_energy_and_motion": "Ge 100%; stretches Ge–Ge"}, {"frequency_cm-1": 184, "symmetry": "B1g", "allowed_in": "Raman", "gruneisen_parameter": 1.55, "slope_cm-1_per_GPa": 3.9, "kinetic_energy_and_motion": "Ge 100%; stretches Ge–Ge"}, {"frequency_cm-1": 210, "symmetry": "Ag", "allowed_in": "Raman", "gruneisen_parameter": 0.77, "slope_cm-1_per_GPa": 2.2, "kinetic_energy_and_motion": "Ge 100%; stretches Ge–Ge"}, {"frequency_cm-1": 221, "symmetry": "B1u", "allowed_in": "infrared", "gruneisen_parameter": 1.05, "slope_cm-1_per_GPa": 3.2, "kinetic_energy_and_motion": "Ge 99%; stretches Ge–Ge"}], "bulk_modulus_GPa": 74, "percent_change_of_axes_for_1_percent_of_volume": {"a": 0.31, "b": 0.28, "c": 0.41}}, "structure": {"cell": {"a": 3.981, "b": 6.33, "c": 10.085}, "sites": [["La", "2a", 0, 0, 0], ["Ge", "2d", 0.5, 0, 0.5], ["Ge", "8l", 0, 0.1979, 0.3268]], "relaxed_in": "r²SCAN", "starting_structure": "a calculated one from the Materials Project"}, "ground_state": {"method": "r²SCAN", "program": "dft", "energy_above_hull_meV_per_atom": 117, "magnetic_order": "none"}, "notes_on_the_results": {"notes": ["If it's really a metal, free electrons largely hide the infrared lines.", "A separate calculation of its harmonic spectrum, by frozen waves, found no imaginary mode at its own wavevectors."]}, "run_times": {"this_property": ["r²SCAN relaxation in a fixed cell, 6 runs (6 atoms, 675 k-points): from 5 s (2 steps) to 21 s (3 steps) on 16 vCPUs, summing to 73 s.", "r²SCAN DFPT Γ-point phonons with their ground state, 3 runs (6 atoms, 675 k-points): 3.3 to 8.5 min each on 16 vCPUs, summing to 16 min.", "Together these used 4.6 vCPU-hours."]}}